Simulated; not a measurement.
{"fragment": "O2", "formula": "O2", "covered_by": "PhEt*, 3 in the cell, or 1.8 a nm²", "abbreviations": {"PhEt": "ethylbenzene, C8H10"}, "face": "Ru(10-15)", "about": "Part of a network of reactions for the thermal atomic layer deposition of Ru on itself. The slab was cut from the crystal at rev-vdW-DF2's lattice (a = 2.711, c = 4.276 Å), and is 7.2 Å thick, with its lowest 50% of atoms held. It has narrow (0001) terraces, between steps of both close-packed sorts. In rev-vdW-DF2's tests of this slab with Cl, CO and an adatom, a finer k-mesh than the energies' moved an energy of adsorption by up to 0.01 eV (0.6%), a wider cell (where the site was the same) by 0.01 eV (0.6%), and more held layers by 0.13 eV (7.0%), where the percentages are of those energies' mean size.", "method": "Plane-wave PAW DFT in our DFT code. rev-vdW-DF2 made the structures and vibrations, from starts that learned potentials proposed, and r²SCAN+rVV10, optB88-vdW and RPBE are single points on those structures. optB88-vdW is close kin to rev-vdW-DF2, so their agreement shows little. RPBE has no dispersion, so it binds large fragments too weakly, to the slab and to each other. A star marks what is adsorbed. Energies are electronic, with no zero-point energy unless they say so. PET-MAD ran with D3 dispersion. The slab is Ru100, with its lowest 50 atoms held, in a cell of 1.69 nm² by 25 Å, with a dipole correction. Its k-mesh is 2×2 shifted for structures and 2×2 shifted for energies, which are extrapolated from a Gaussian smearing of 0.2 eV. Each energy had a search for lower electronic states. rev-vdW-DF2's also tested for a magnet, and the other methods have spin only where it found one. In a bond or a structure the slab's atoms are marked (s) and the layer's (l), and z is from the slab's highest atom under the layer alone. Atoms count as bonded within 1.22 times the sum of their covalent radii plus 0.1 Å, and hollows of different stacking aren't told apart. Wavenumbers are with the slab held still, so by the reduced mass the stretch of a bond to one of its atoms is too low, by up to about half where that atom is much the lighter. The layer is held still too, so the stretch of a heavy atom's bond to one of its light atoms can be several times too low. The layer's copies are spectators, and whatever the equation names is added to them. Every structure has that same count, which stay whole on the slab but are arranged anew, and its energy is taken against the layer alone, as its own search arranged it, which needn't be the lowest way. What is added can squeeze the spectators into the rest of a small cell, which can cost more than on a wide face at this coverage. Only a metal atom that is added, bare or in a complex, may bond to spectators, and not if one of its ligands is their like. Any other bond to one counts as another species, and so as another step. Whether such a layer would form, or last at a process's temperature, isn't tested here.", "the_layer_alone_in_rev-vdW-DF2": {"copies_by_their_bonds": {"C to 1 Ru (×6)": 2, "C to 1 Ru (×5)": 1}}, "known_errors": ["Against 9 binding energies of H, O and small molecules on Ru, Rh and Ir, derived from measurements, the mean absolute error was 0.33 eV (29% of the mean size) in rev-vdW-DF2, 0.49 (43%) in r²SCAN+rVV10, 0.33 (29%) in optB88-vdW and 0.29 (25%) in RPBE. In rev-vdW-DF2, all of them were too strong. RPBE's error is mostly that of NH₃ and two alkanes, which it binds too weakly or not at all. In rev-vdW-DF2, 7 differences between them of over 0.2 eV (0.61 on average) were 25% off, and 100% had the right sign. So rev-vdW-DF2 missed our pass mark (0.2 eV and 25%, with differences under 50% off and 85% right in sign). Trends between faces are barely tested. No measured case had a halogen, a precursor or a large ligand, or was on Mo or a compound.", "That check is of clean faces. Among spectators only two values were checked, water's binding among O on Ru and CO's barrier to burning among O on Rh (with 0.44 of a layer, against the measured 0.5), and the mean absolute error was 0.18 eV (20% of the mean size) in rev-vdW-DF2, 0.33 (37%) in r²SCAN+rVV10, 0.18 (21%) in optB88-vdW and 0.27 (30%) in RPBE. These are too few for a pass.", "A lower arrangement may exist. A fragment that is no step's reactant has seldom had such a start.", "Of 161 random states and tops on covered faces, a search twice as long from another seed found one lower by over 0.1 eV for 29 (18%), by 1.12 eV at most, and only a higher one for 25. It found one for 1 of the 2 that had none.", "In 14 random cases with no spin in the narrower cells, VASP's r²SCAN+rVV10 gave the saddles' heights over their two ends within 0.008 eV of this program's on average (1.0% of their mean size), and 0.04 eV at worst."], "search": "The learned potential PET-MAD relaxed 56 starts, and then 48 changes to the lowest. The starts brought the free molecule down onto the layer or into a hole in it, or took its poses from the clean face, so a lower form may lie behind a barrier. Some were set aside, as it broke up (28 starts); it bonded to a spectator (4 starts). Another learned potential relaxed the lowest again. DFT relaxed 5 of the proposed structures.", "reaction": "O2(g) → O2*", "its_energy_eV": {"covered": {"rev-vdW-DF2": -0.3, "r²SCAN+rVV10": -0.3, "optB88-vdW": -0.37, "RPBE": -0.08, "range": "0.29 eV, 110% of their mean size (0.07 eV without RPBE)", "signs": "agree"}, "clean": {"rev-vdW-DF2": -2.83, "r²SCAN+rVV10": -2.8, "optB88-vdW": -2.86, "RPBE": -2.23}}, "in_rev-vdW-DF2": {"bonded": "it lies clear of the slab", "bonded_on_the_clean_face": "O to 1 Ru (×2)", "bonds_to_the_slab_Å": "none, and the nearest contact is 4.95 Å", "own_bonds_Å": {"O1–O2": 1.25}, "bader_charge_e": -0.26, "bader_charges_e": {"O1": -0.14, "O2": -0.13}, "work_function_eV": {"the_layer_alone": 3.6, "with_it": 4.01}, "moment_of_the_cell_μB": 1.72, "wavenumbers_cm-1": "29 49 56 65 83 1319", "to_the_nearest_spectators_Å": ["O1–H(l) 2.52", "O1–H(l) 2.61", "O2–H(l) 2.75"], "structure_Å": "O1 0.00 0.00 4.11; O2 -0.95 0.81 4.17; H(l) 1.48 1.26 2.50; H(l) 1.41 -0.84 2.09; H(l) -1.28 0.12 1.53"}, "notes": ["Some of the clean face's values are from a cell of another width.", "O2* is bound differently on the clean face (O to 1 Ru (×2)), so the two faces' values are of unlike states."], "doubts": ["Some of these results are doubtful; see the notes after them."], "notes_on_the_results": {"doubts": ["In rev-vdW-DF2 4 of 5 starts of O2* didn't stay as they were. The lowest of those became 2 O*, 5.50 eV below the given state, which may be short-lived.", "On PET-MAD 28 of 56 starts of O2* broke up, so it may split where it reaches the slab, as most of those starts put it in a ready hole in the layer. Its state is only the lowest that stayed whole.", "In rev-vdW-DF2 2 of 3 starts of O2* on the clean face didn't stay as they were. The lowest of those became 2 O*, 2.82 eV below the given state, which may be short-lived.", "On PET-MAD 13 of 40 starts of O2* on the clean face broke up, so it may split as it lands. Its state is only the lowest that stayed whole."]}, "run_times": ["a search for a fragment's layers with the learned potential PET-MAD (190 atoms): 4,506 s on 16 vCPUs (AMD EPYC).", "anneals by molecular dynamics, and relaxations with a learned potential, and not DFT (154 atoms): 36 s on one shared H100.", "relaxations with a learned potential, and not DFT, 2 runs (154 to 156 atoms): 2 s each on one shared H100.", "rev-vdW-DF2 relaxation of a slab in our DFT code, 9 runs (154 to 156 atoms): 622 to 2,118 s each on 16 vCPUs (AMD EPYC, Intel Xeon).", "rev-vdW-DF2 single point on a slab in our DFT code, with a search for lower electronic states, 4 runs (154 to 156 atoms): 62 to 2,522 s each on 16 vCPUs (AMD EPYC, Intel Xeon).", "a search for a fragment's poses with the learned potential PET-MAD (102 atoms): 340 s on 16 vCPUs (AMD EPYC).", "a search for a fragment's poses among spectators with the learned potential PET-MAD (156 atoms): 1,014 s on 16 vCPUs (AMD EPYC).", "r²SCAN+rVV10 single point on a slab in our DFT code, with a search for lower electronic states (154 atoms): 461 s on 16 vCPUs (AMD EPYC).", "optB88-vdW single point on a slab in our DFT code, with a search for lower electronic states, 2 runs (154 to 156 atoms): 121 to 701 s each on 16 vCPUs (AMD EPYC).", "RPBE single point on a slab in our DFT code, with a search for lower electronic states, 2 runs (154 to 156 atoms): 196 to 552 s each on 16 vCPUs (AMD EPYC, Intel Xeon).", "rev-vdW-DF2 force constants of an adsorbate by finite differences in our DFT code (156 atoms): 878 s on 16 vCPUs (AMD EPYC).", "a single point in our DFT code, with no result as it passed its time limit: 10,804 s on 16 vCPUs (Intel Xeon).", "r²SCAN+rVV10 single point on a slab in our DFT code, with a search for lower electronic states (156 atoms): 3,257 s on 32 vCPUs (AMD EPYC)."]}